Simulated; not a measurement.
{"formula": "PON", "space_group": "Cc", "property": "Bader charges", "method": {"name": "r²SCAN, with Bader's analysis of the density", "program": "our DFT code", "known_error": "In our tests on over 100 crystals, our DFT code's and VASP's mean charges of an element differed by 0.01 e in the median, and by about 0.3 e at most, in perchlorates, where our DFT code's match a calculation with all the electrons."}, "notes": ["Sites are numbered by element in the order of the structure's list, and are given only where an element's atoms differ by 0.05 e or more.", "A Bader charge is not an oxidation state: in a salt it's usually smaller, and in an alloy it also counts how the atoms share the space.", "Our own script averages the atoms' charges, and gives any maximum of the density on a bond between two like atoms of a non-metal or metalloid to those atoms.", "The remaining notes are on the crystal's structure and ground state.", "The gap in r²SCAN is typically 20 to 30% too narrow, by our tests."], "values": {"mean_charges_e": {"P": 3.8, "O": -1.6, "N": -2.2}, "charges_of_unlike_sites_e": {"P1": 3.77, "P2": 3.78, "P3": 3.85}, "mean_basin_volumes_Å3": {"P": 3.1, "O": 13.8, "N": 16.9}}, "structure": {"cell": {"a": 13.278, "b": 4.577, "c": 8.501, "beta": 128.21}, "sites": [["P", "4a", 0, 0.0383, 0], ["P", "4a", 0.1534, 0.2452, 0.8915], ["P", "4a", 0.3338, 0.2584, 0.6111], ["O", "4a", 0.2167, 0.4373, 0.4308], ["O", "4a", 0.2819, 0.0626, 0.0658], ["O", "4a", 0.4344, 0.2528, 0.5719], ["N", "4a", 0.0579, 0.2682, 0.9378], ["N", "4a", 0.1079, 0.1516, 0.6826], ["N", "4a", 0.3826, 0.3541, 0.8199]], "relaxed_in": "r²SCAN", "starting_structure": "a calculated one from the Alexandria database"}, "ground_state": {"method": "r²SCAN", "program": "our DFT code", "energy_above_hull_meV_per_atom": 55, "magnetic_order": "none"}, "notes_on_the_results": {"notes": ["The remaining notes are on the crystal's structure and ground state.", "The crystal lies 55 meV per atom above another structure of this formula, one from the Materials Project in space group I2_12_12_1."]}, "run_times": {"this_property": ["Our DFT code, r²SCAN single point with Bader charges (18 atoms, 192 k-points): 16 s on 16 vCPUs (AMD EPYC)."]}}